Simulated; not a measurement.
{"formula": "NiTiTe2", "space_group": "Pmna", "property": "plasma frequency and Fermi velocity", "method": {"name": "r²SCAN+rVV10", "program": "The DFT code and BoltzTraP2 26.3.1", "known_error": "In our tests on 28 metals, its plasma frequencies missed the measured ones by 13% in the median and were mostly too high, most of all in the magnets Fe and FeSn, at 1.7 and 2.6 times the measured."}, "notes": ["BoltzTraP2 interpolated the bands from 680 irreducible k-points. The sums over the Fermi surface are at 300 K, without spin–orbit coupling. The plasma frequency is Drude's, unscreened. All electrons are taken to have one mean free path λ, which isn't calculated. Correlations that make electrons heavier are left out."], "structure": {"cell": {"a": 7.829, "b": 7.278, "c": 6.374}, "sites": [["Ni", "4h", 0, 0.119, 0.1386], ["Ti", "4e", 0.2849, 0, 0], ["Te", "4g", 0.25, 0.3134, 0.25], ["Te", "4h", 0, 0.2134, 0.7477]], "relaxed_in": "r²SCAN+rVV10", "starting_structure": "a calculated one from the Open Quantum Materials Database"}, "values": {"plasma_frequency_eV": 1.83, "rms_fermi_velocity_1e5_m_per_s": 3.72, "resistivity_times_mean_free_path_1e-16_ohm_m2": 57.2, "lowest_plasma_frequency_eV": 0.98, "highest_plasma_frequency_eV": 2.45, "resistivity_times_mean_free_path_along_best_axis_1e-16_ohm_m2": 33.3, "resistivity_times_mean_free_path_along_worst_axis_1e-16_ohm_m2": 180}, "ground_state": {"method": "r²SCAN+rVV10", "program": "dft", "energy_above_hull_meV_per_atom": 0, "magnetic_order": "none"}, "notes_on_the_results": {"notes": ["The plasma frequency is 2.45 eV along a, 1.75 along c and 0.98 along b, with a root mean square of 1.83. On their own k-mesh, these sums have 0.21 states per eV and atom at the Fermi level.", "The resistivity times λ is 33.3 × 10⁻¹⁶ Ω m² along a, 59.6 along c and 180 along b, with a harmonic mean of 57.2."]}, "run_times": {"this_property": ["r²SCAN+rVV10 single point with band energies, 7 runs (16 atoms, 120 k-points): from 19 s (bands at 50 k-points) to 2.5 min (bands at 680 k-points) on 16 vCPUs (Intel Xeon), summing to 7.3 min.", "BoltzTraP2, band interpolation and Boltzmann transport, 4 runs (16 atoms, 7 bands): from 2 s (50 irreducible k-points) to 4 s (680 irreducible k-points) on 4 vCPUs, summing to 10 s.", "Together these used 2.0 vCPU-hours."]}}